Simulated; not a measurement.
{"material": "amorphous SiO₂/largely crystalline HfO₂ with an oxide layer of 50% Al and 50% Ba", "family": "dipole layers between amorphous silica and largely crystalline hafnia", "design": {"dopant": "Ba", "codopant": "Al", "share": 50}, "added_cations_1e14_per_cm2": {"Al": 3.63, "Ba": 3.63}, "method": "Learned potentials made this structure. NEP89 quenched the two films, and PET-MAD relaxed them, and then, with every mass set to 25 u, melted the middle of the stack at 5000 K, held it at 3200 K for 4.5 ps, cooled it to 1400 K in 9 ps and then to 100 K, and relaxed it. r²SCAN at 500 eV (PAW, Γ point, dipole correction) then relaxed it for up to 12 steps, towards 0.12 eV/Å. Atoms tagged 0 stayed where the potentials put them, and those tagged 2 moved as one body. The undoped stacks' and crystalline oxides' values were calculated beforehand in the DFT code, with the same PAW files. A threshold shift is the vacuum step of a blank, which is the same stack with a layer of HfO₂, less this stack's.", "check_against_measurements": "This method missed its check: for six elements, differences between mean shifts were 0.32 V off, where 0.25 was allowed and predicting no change gives 0.44. That supports a large change's direction, and not its size. The other quantities are unchecked. Measured with Al alone, in other stacks: +40 mV for each 10¹⁴/cm² (Suarez-Segovia et al., IEEE Electron Device Letters), and +0.12 V for 0.56 nm of its oxide (Zheng et al., IEEE Transactions on Electron Devices, 2022). No measured shift was compared for Ba.", "limits": "There is no silicon channel, gate metal or fixed charge, and the layer was put at the interface by hand. The potentials have no explicit long-range electrostatics. PET-MAD's energies favour large dipoles more than r²SCAN's do, so it probably exaggerates differences between layers. The slab's free faces can set its gap. The melt's height is fixed by an assumed volume for each oxide, which the added thickness mostly repeats.", "note": "This is one small glass. Its step scatters from glass to glass by 0.6 to 1.2 V, depending on the layer, so only the mean of many is a prediction. A state's shares are as the DFT code divides it among the atoms, and another division would give other shares.", "zero_of_the_shifts": "The blank only adds HfO₂ to HfO₂, which should shift nothing, yet its vacuum step lies 0.26 ± 0.05 V from that of the stack with no layer, for an unknown cause. So the zero of these shifts is unsure by about that much, and those from the blank were mostly more negative than the measured ones.", "threshold_shift_of_all_cells_V": {"mean": -0.695, "standard_error": 0.081, "cells": 128, "mean_from_the_stack_with_no_layer": -0.43}, "r2SCAN": {"vacuum_step_hafnia_less_silica_eV": -0.462, "slab_gap_eV": 4.539, "highest_filled_state_shares": {"Si": 0.0, "O": 0.95, "Hf": 0.05, "Ba": 0.0, "Al": 0.0}, "lowest_empty_state_shares": {"Si": 0.04, "O": 0.48, "Hf": 0.44, "Ba": 0.04, "Al": 0.01}, "threshold_shift_V": -1.154, "largest_force_left_eV_per_angstrom": 0.112, "dopants": {"Al": {"effective_coordination_number": 3.96, "oxygen_bond_angstrom": 1.768, "share_of_its_oxygens_on_Si": 0.5, "share_of_its_oxygens_on_Hf": 0.36}, "Ba": {"effective_coordination_number": 5.82, "oxygen_bond_angstrom": 2.748, "share_of_its_oxygens_on_Si": 0.67, "share_of_its_oxygens_on_Hf": 0.28}}, "Si_O_Si_bridges": 42, "oxygens_on_one_Si": 12, "O_O_bonds": 0}, "structure_from_the_learned_potentials": {"cell_angstrom": [10.5, 10.5, 29.0], "elements": "Si O Si O O O O O O Si O O O O Si Si O Si O Si O O O O Si O Si Si O O Si O O Si Si Si O O O Si O Si O O O Si Si Si Si O O O O O O O O O O O Si Si O O Si O O Si O O O O Hf O O O O O O O O O O O Hf Hf Hf O Hf O O O O O Hf Hf O O Hf O Hf O O O Hf O O O O Hf Hf O O Hf O O O O Hf Hf O O Hf Hf O O Hf O O Hf O O O Hf Hf O O O Hf O Hf O Hf O Ba O O Al O O O Al Al O O Ba O O Ba O Ba Al", "tags": "111010101100101011100001100001100000100110101101111001101110001000011100111121222112111212221112212122221211222122212111211211122111122112212222111111111111111111", "positions_angstrom": [[5.396, 8.515, 11.257], [0.017, 0.741, 10.267], [0.101, 8.718, 12.954], [9.895, 1.526, 6.173], [4.358, 4.571, 16.4], [2.95, 8.216, 5.451], [5.676, 7.051, 11.896], [3.954, 6.67, 8.876], [5.742, 4.512, 11.814], [9.622, 2.438, 13.303], [7.539, 0.433, 5.405], [5.524, 9.154, 5.376], [0.653, 7.478, 12.011], [8.316, 4.594, 7.817], [9.187, 0.314, 11.129], [4.426, 3.384, 8.699], [10.132, 1.322, 14.329], [7.233, 4.425, 9.054], [1.626, 2.724, 10.458], [0.412, 2.685, 6.716], [1.203, 8.597, 7.362], [1.874, 0.763, 8.34], [1.94, 2.366, 6.3], [7.287, 5.713, 10.073], [6.717, 5.814, 11.622], [10.326, 4.081, 6.151], [7.068, 9.426, 5.846], [8.041, 10.284, 8.446], [0.317, 2.795, 8.345], [6.006, 8.36, 9.707], [1.094, 4.029, 11.434], [9.375, 7.399, 7.396], [2.1, 6.208, 6.945], [9.219, 7.242, 5.779], [4.06, 9.236, 6.106], [2.875, 1.327, 7.15], [0.372, 3.17, 12.611], [3.12, 4.274, 8.37], [8.546, 5.795, 5.454], [5.669, 3.62, 16.112], [5.555, 9.639, 12.348], [1.636, 7.568, 6.172], [7.796, 5.862, 12.785], [5.764, 4.244, 8.346], [7.215, 3.146, 10.134], [5.918, 3.013, 11.166], [8.265, 1.59, 6.282], [4.499, 8.159, 9.061], [0.48, 6.696, 10.587], [4.579, 2.805, 10.205], [7.982, 10.422, 10.072], [0.289, 7.352, 5.246], [3.415, 0.221, 6.107], [10.471, 5.145, 10.903], [3.851, 8.744, 10.504], [9.588, 9.929, 8.11], [6.577, 3.36, 17.426], [5.655, 2.002, 12.358], [8.776, 1.552, 12.128], [7.849, 1.303, 7.86], [10.303, 8.498, 8.16], [2.657, 5.803, 8.42], [1.66, 6.27, 9.565], [7.112, 9.356, 7.478], [8.732, 4.411, 6.273], [4.313, 8.902, 7.657], [8.168, 8.371, 5.245], [0.941, 1.726, 9.365], [9.456, 9.527, 12.064], [10.282, 7.885, 9.675], [4.19, 2.051, 7.796], [7.878, 3.098, 5.78], [4.332, 9.907, 18.266], [6.368, 4.482, 14.93], [0.712, 5.967, 20.147], [9.622, 8.422, 17.541], [0.747, 4.273, 23.754], [4.444, 3.238, 19.528], [4.248, 4.274, 23.754], [0.748, 9.522, 23.755], [9.5, 1.864, 21.745], [4.252, 0.717, 20.047], [2.507, 8.977, 18.175], [7.748, 9.521, 23.754], [7.705, 9.782, 18.025], [3.999, 4.848, 18.38], [5.977, 7.298, 19.623], [4.249, 9.522, 23.754], [2.468, 7.516, 19.648], [5.999, 9.839, 21.935], [5.996, 1.866, 21.745], [9.499, 9.839, 21.934], [0.616, 8.481, 19.739], [4.462, 9.955, 16.148], [0.68, 4.628, 18.634], [2.497, 8.372, 23.325], [4.245, 7.082, 23.692], [9.957, 8.272, 14.353], [9.499, 3.122, 23.327], [0.738, 3.187, 20.011], [4.249, 5.707, 22.224], [7.75, 4.272, 23.755], [7.751, 7.08, 23.695], [4.25, 1.832, 23.702], [9.496, 7.315, 19.586], [2.498, 4.591, 21.936], [7.81, 8.468, 19.589], [4.291, 8.484, 19.859], [9.499, 4.586, 21.932], [5.999, 3.122, 23.328], [9.499, 8.371, 23.326], [7.763, 0.72, 20.129], [0.748, 7.08, 23.699], [4.25, 0.46, 22.229], [2.492, 7.118, 21.741], [4.214, 5.999, 20.092], [0.749, 1.831, 23.7], [9.553, 3.423, 18.101], [7.837, 4.676, 18.442], [0.613, 9.842, 18.05], [2.5, 1.869, 21.747], [6.148, 0.621, 18.106], [9.498, 1.976, 19.576], [2.498, 3.124, 23.329], [0.915, 0.724, 19.704], [5.905, 8.536, 17.966], [2.575, 2.067, 19.498], [6.0, 4.589, 21.937], [5.999, 7.115, 21.743], [6.084, 1.954, 19.619], [7.75, 5.954, 20.094], [2.382, 6.107, 18.183], [7.695, 3.233, 19.815], [7.75, 0.457, 22.227], [0.748, 5.709, 22.225], [9.343, 0.532, 18.12], [5.99, 5.833, 18.18], [7.748, 1.83, 23.697], [0.75, 0.459, 22.228], [9.512, 5.877, 18.18], [7.751, 5.706, 22.225], [9.502, 7.114, 21.743], [5.998, 8.372, 23.325], [2.5, 9.843, 21.938], [6.908, 0.588, 14.171], [3.189, 1.144, 17.718], [1.009, 10.278, 16.23], [3.716, 1.042, 15.982], [2.342, 3.587, 18.116], [8.263, 6.364, 15.552], [1.299, 9.794, 13.254], [9.026, 7.962, 15.805], [1.112, 0.436, 14.65], [2.663, 1.337, 14.577], [8.652, 3.478, 14.03], [5.664, 7.439, 15.729], [5.082, 2.192, 15.568], [2.387, 4.734, 11.97], [3.319, 0.515, 11.892], [7.702, 9.184, 16.031], [3.786, 3.877, 13.677], [7.953, 5.074, 14.346]]}, "structure_after_r2SCAN": {"cell_angstrom": [10.5, 10.5, 29.0], "elements": "Si O Si O O O O O O Si O O O O Si Si O Si O Si O O O O Si O Si Si O O Si O O Si Si Si O O O Si O Si O O O Si Si Si Si O O O O O O O O O O O Si Si O O Si O O Si O O O O Hf O O O O O O O O O O O Hf Hf Hf O Hf O O O O O Hf Hf O O Hf O Hf O O O Hf O O O O Hf Hf O O Hf O O O O Hf Hf O O Hf Hf O O Hf O O Hf O O O Hf Hf O O O Hf O Hf O Hf O Ba O O Al O O O Al Al O O Ba O O Ba O Ba Al", "tags": "111010101100101011100001100001100000100110101101111001101110001000011100111121222112111212221112212122221211222122212111211211122111122112212222111111111111111111", "positions_angstrom": [[5.439, 8.436, 11.238], [0.066, 0.715, 10.234], [0.205, 8.674, 12.824], [9.895, 1.526, 6.173], [4.568, 4.438, 16.069], [2.95, 8.216, 5.451], [5.686, 6.965, 11.874], [3.954, 6.67, 8.876], [5.816, 4.446, 11.779], [9.824, 2.39, 13.248], [7.539, 0.433, 5.405], [5.524, 9.154, 5.376], [0.728, 7.411, 11.924], [8.316, 4.594, 7.817], [9.246, 0.295, 11.1], [4.426, 3.384, 8.699], [10.318, 1.247, 14.244], [7.238, 4.411, 9.03], [1.704, 2.716, 10.388], [0.412, 2.685, 6.716], [1.203, 8.597, 7.362], [1.874, 0.763, 8.34], [1.94, 2.366, 6.3], [7.291, 5.71, 10.015], [6.757, 5.764, 11.566], [10.326, 4.081, 6.151], [7.068, 9.426, 5.846], [8.041, 10.284, 8.446], [0.317, 2.795, 8.345], [6.044, 8.301, 9.683], [1.189, 4.02, 11.358], [9.375, 7.399, 7.396], [2.1, 6.208, 6.945], [9.219, 7.242, 5.779], [4.06, 9.236, 6.106], [2.875, 1.327, 7.15], [0.606, 3.112, 12.58], [3.12, 4.274, 8.37], [8.546, 5.795, 5.454], [5.868, 3.476, 15.768], [5.654, 9.539, 12.332], [1.636, 7.568, 6.172], [7.914, 5.847, 12.643], [5.764, 4.244, 8.346], [7.271, 3.121, 10.075], [5.993, 2.958, 11.116], [8.265, 1.59, 6.282], [4.528, 8.142, 9.05], [0.458, 6.64, 10.534], [4.613, 2.794, 10.195], [8.006, 10.431, 10.072], [0.289, 7.352, 5.246], [3.415, 0.221, 6.107], [10.49, 5.075, 10.86], [3.899, 8.711, 10.497], [9.588, 9.929, 8.11], [6.823, 3.195, 17.037], [5.795, 1.883, 12.245], [8.916, 1.559, 12.088], [7.849, 1.303, 7.86], [10.303, 8.498, 8.16], [2.657, 5.803, 8.42], [1.621, 6.26, 9.502], [7.112, 9.356, 7.478], [8.732, 4.411, 6.273], [4.313, 8.902, 7.657], [8.168, 8.371, 5.245], [0.961, 1.723, 9.349], [9.501, 9.487, 12.011], [10.253, 7.86, 9.661], [4.19, 2.051, 7.796], [7.878, 3.098, 5.78], [4.587, 9.694, 17.96], [6.526, 4.338, 14.578], [0.995, 5.728, 19.782], [9.867, 8.225, 17.289], [1.033, 4.026, 23.392], [4.712, 3.013, 19.188], [4.535, 4.027, 23.392], [1.034, 9.276, 23.392], [9.786, 1.617, 21.383], [4.53, 0.488, 19.7], [2.784, 8.737, 17.841], [8.034, 9.275, 23.392], [7.957, 9.617, 17.801], [4.274, 4.636, 18.057], [6.251, 7.08, 19.279], [4.536, 9.275, 23.392], [2.745, 7.282, 19.305], [6.285, 9.592, 21.572], [6.283, 1.619, 21.383], [9.786, 9.592, 21.572], [0.899, 8.246, 19.426], [4.704, 9.793, 15.808], [0.961, 4.399, 18.271], [2.784, 8.125, 22.963], [4.531, 6.835, 23.33], [10.152, 8.146, 14.217], [9.786, 2.876, 22.965], [1.01, 2.963, 19.649], [4.535, 5.46, 21.862], [8.037, 4.026, 23.393], [8.037, 6.834, 23.333], [4.536, 1.585, 23.339], [9.776, 7.078, 19.241], [2.784, 4.344, 21.574], [8.078, 8.229, 19.29], [4.56, 8.262, 19.538], [9.786, 4.34, 21.57], [6.285, 2.875, 22.966], [9.786, 8.124, 22.964], [8.025, 0.469, 19.744], [1.035, 6.834, 23.336], [4.536, 0.213, 21.867], [2.779, 6.871, 21.379], [4.486, 5.775, 19.746], [1.036, 1.585, 23.338], [9.831, 3.199, 17.738], [8.118, 4.473, 18.061], [0.892, 9.626, 17.777], [2.787, 1.623, 21.384], [6.395, 0.448, 17.751], [9.77, 1.772, 19.217], [2.785, 2.877, 22.967], [1.189, 0.49, 19.405], [6.168, 8.356, 17.659], [2.844, 1.856, 19.171], [6.286, 4.343, 21.574], [6.286, 6.868, 21.38], [6.346, 1.751, 19.28], [8.041, 5.709, 19.722], [2.665, 5.89, 17.825], [7.964, 3.004, 19.422], [8.036, 0.21, 21.865], [1.034, 5.462, 21.863], [9.636, 0.33, 17.786], [6.25, 5.628, 17.838], [8.035, 1.584, 23.334], [1.036, 0.212, 21.866], [9.803, 5.661, 17.804], [8.037, 5.459, 21.863], [9.788, 6.868, 21.381], [6.285, 8.125, 22.962], [2.786, 9.596, 21.575], [7.091, 0.459, 14.095], [3.411, 0.917, 17.415], [1.303, 10.067, 15.962], [3.924, 0.861, 15.695], [2.627, 3.365, 17.77], [8.399, 6.236, 15.397], [1.408, 9.749, 13.031], [9.203, 7.807, 15.622], [1.292, 0.336, 14.455], [2.832, 1.237, 14.342], [8.934, 3.479, 13.98], [5.834, 7.35, 15.368], [5.234, 2.056, 15.276], [2.477, 4.794, 11.795], [3.481, 0.512, 11.773], [7.928, 9.054, 15.788], [3.737, 3.815, 13.58], [8.116, 5.002, 14.165]]}, "run_times": ["melt and quench of 2 cells with the learned potential PET-MAD, 64 runs (162 atoms): 2,515 to 5,271 s each on 4 vCPUs (AMD EPYC, Intel Xeon).", "r²SCAN relaxation, 128 runs (162 atoms): 84 to 915 s each on 16 vCPUs (AMD EPYC, Intel Xeon).", "HSE06 single point, 4 runs (162 atoms): 379 to 1,149 s each on 16 vCPUs (AMD EPYC, Intel Xeon)."]}